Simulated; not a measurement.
{"series": "decomposition of an adsorbed fragment, as the site changes (reaction: CH₂* → CH* + H*; crystal: Si₀.₅Ge₀.₅; face: (001)-2×1; cover of the other sites: none; strain: that of growth on Si)", "what_changes": "the site", "about": "These values are gathered from the members' own records, and the series may have further members that aren't given here. A pair of members is compared in the methods that have both. The methods disagree on it if two put it in opposite orders, each by more than any stated margin, and it's otherwise too close to tell if one is within that margin. Signs are counted likewise. A percentage is null where the mean size is within the margin. Agreement between methods doesn't show that they're right.", "quantities": [{"quantity": "the barrier from the lowest earlier minimum on the surface to the saddle, in eV", "methods_and_checks": ["Plane-wave PAW DFT on slabs in the DFT code, with no zero-point terms. A learned potential proposed the structures, r²SCAN+rVV10 converged them, and any other method is a single point on those. This sort of step missed our check against measurements. Against a barrier that we estimated from the measured lifetime of SiH₃ on Si(001) and an assumed prefactor, with zero-point terms added and the lowest of our mechanisms, r²SCAN+rVV10 was 0.34 eV too low (36% of its size). On the same structures the error was 0.34 eV (37%) in HSE06-D3(BJ), 0.53 eV (56%) in rev-vdW-DF2, 0.40 eV (43%) in RPBE. RPBE has no dispersion term, so can put a state that dispersion binds, as it does a large adsorbed molecule, far too high. The methods' agreement is therefore also counted without it."], "members": [{"member": "bridging neighbouring atoms of two dimers in one row (Si and Si)", "note": "Its own record lists a doubt.", "r²SCAN+rVV10": 2.27, "HSE06-D3(BJ)": 2.49, "rev-vdW-DF2": 1.91, "RPBE": 2.09}, {"member": "bridging the two atoms of one dimer (Si and Si)", "note": "Its own record lists a doubt.", "r²SCAN+rVV10": 2.05, "HSE06-D3(BJ)": 2.3, "rev-vdW-DF2": 1.95, "RPBE": 2.01}], "agreement": {"margin": 0.03, "all methods but RPBE": {"on_each_member's_sign": {"agree": 2, "disagree": 0}, "on_each_pair's_order": {"agree": 0, "disagree": 1}}, "all methods": {"on_each_member's_sign": {"agree": 2, "disagree": 0}, "on_each_pair's_order": {"agree": 0, "disagree": 1}}, "HSE06-D3(BJ) against r²SCAN+rVV10": {"on_each_member's_sign": {"agree": 2, "disagree": 0}, "on_each_pair's_order": {"agree": 1, "disagree": 0}, "mean_difference": 0.235, "mean_absolute_difference_as_percent_of_the_mean_size": 10.9, "mean_absolute_difference_in_changes_between_members_as_percent_of_their_mean_size": 13.6}, "rev-vdW-DF2 against r²SCAN+rVV10": {"on_each_member's_sign": {"agree": 2, "disagree": 0}, "on_each_pair's_order": {"agree": 0, "disagree": 1}, "mean_difference": -0.23, "mean_absolute_difference_as_percent_of_the_mean_size": 10.6, "mean_absolute_difference_in_changes_between_members_as_percent_of_their_mean_size": 118.2}, "RPBE against r²SCAN+rVV10": {"on_each_member's_sign": {"agree": 2, "disagree": 0}, "on_each_pair's_order": {"agree": 1, "disagree": 0}, "mean_difference": -0.11, "mean_absolute_difference_as_percent_of_the_mean_size": 5.1, "mean_absolute_difference_in_changes_between_members_as_percent_of_their_mean_size": 63.6}}}, {"quantity": "the largest rise on the whole way from the reactants to the products, any desorption included, in eV", "methods_and_checks": ["Plane-wave PAW DFT on slabs in the DFT code, with no zero-point terms. A learned potential proposed the structures, r²SCAN+rVV10 converged them, and any other method is a single point on those. This sort of step missed our check against measurements. Against a barrier that we estimated from the measured lifetime of SiH₃ on Si(001) and an assumed prefactor, with zero-point terms added and the lowest of our mechanisms, r²SCAN+rVV10 was 0.34 eV too low (36% of its size). On the same structures the error was 0.34 eV (37%) in HSE06-D3(BJ), 0.53 eV (56%) in rev-vdW-DF2, 0.40 eV (43%) in RPBE. RPBE has no dispersion term, so can put a state that dispersion binds, as it does a large adsorbed molecule, far too high. The methods' agreement is therefore also counted without it."], "members": [{"member": "bridging neighbouring atoms of two dimers in one row (Si and Si)", "note": "Its own record lists a doubt.", "r²SCAN+rVV10": 2.27, "HSE06-D3(BJ)": 2.49, "rev-vdW-DF2": 1.91, "RPBE": 2.09}, {"member": "bridging the two atoms of one dimer (Si and Si)", "note": "Its own record lists a doubt.", "r²SCAN+rVV10": 2.05, "HSE06-D3(BJ)": 2.3, "rev-vdW-DF2": 1.95, "RPBE": 2.01}], "agreement": {"margin": 0.03, "all methods but RPBE": {"on_each_member's_sign": {"agree": 2, "disagree": 0}, "on_each_pair's_order": {"agree": 0, "disagree": 1}}, "all methods": {"on_each_member's_sign": {"agree": 2, "disagree": 0}, "on_each_pair's_order": {"agree": 0, "disagree": 1}}, "HSE06-D3(BJ) against r²SCAN+rVV10": {"on_each_member's_sign": {"agree": 2, "disagree": 0}, "on_each_pair's_order": {"agree": 1, "disagree": 0}, "mean_difference": 0.235, "mean_absolute_difference_as_percent_of_the_mean_size": 10.9, "mean_absolute_difference_in_changes_between_members_as_percent_of_their_mean_size": 13.6}, "rev-vdW-DF2 against r²SCAN+rVV10": {"on_each_member's_sign": {"agree": 2, "disagree": 0}, "on_each_pair's_order": {"agree": 0, "disagree": 1}, "mean_difference": -0.23, "mean_absolute_difference_as_percent_of_the_mean_size": 10.6, "mean_absolute_difference_in_changes_between_members_as_percent_of_their_mean_size": 118.2}, "RPBE against r²SCAN+rVV10": {"on_each_member's_sign": {"agree": 2, "disagree": 0}, "on_each_pair's_order": {"agree": 1, "disagree": 0}, "mean_difference": -0.11, "mean_absolute_difference_as_percent_of_the_mean_size": 5.1, "mean_absolute_difference_in_changes_between_members_as_percent_of_their_mean_size": 63.6}}}, {"quantity": "the reaction energy, in eV", "methods_and_checks": ["Plane-wave PAW DFT on slabs in the DFT code, with no zero-point terms. A learned potential proposed the structures, r²SCAN+rVV10 converged them, and any other method is a single point on those. This sort of step missed our check against measurements. Against a barrier that we estimated from the measured lifetime of SiH₃ on Si(001) and an assumed prefactor, with zero-point terms added and the lowest of our mechanisms, r²SCAN+rVV10 was 0.34 eV too low (36% of its size). On the same structures the error was 0.34 eV (37%) in HSE06-D3(BJ), 0.53 eV (56%) in rev-vdW-DF2, 0.40 eV (43%) in RPBE. RPBE has no dispersion term, so can put a state that dispersion binds, as it does a large adsorbed molecule, far too high. The methods' agreement is therefore also counted without it."], "members": [{"member": "bridging neighbouring atoms of two dimers in one row (Si and Si)", "note": "Its own record lists a doubt.", "r²SCAN+rVV10": -0.07, "HSE06-D3(BJ)": -0.01, "rev-vdW-DF2": -0.09, "RPBE": 0.02}, {"member": "bridging the two atoms of one dimer (Si and Si)", "note": "Its own record lists a doubt.", "r²SCAN+rVV10": 0.44, "HSE06-D3(BJ)": 0.55, "rev-vdW-DF2": 0.41, "RPBE": 0.54}], "agreement": {"margin": 0.03, "all methods but RPBE": {"on_each_member's_sign": {"agree": 1, "disagree": 0, "too_close_to_tell": 1}, "on_each_pair's_order": {"agree": 1, "disagree": 0}}, "all methods": {"on_each_member's_sign": {"agree": 1, "disagree": 0, "too_close_to_tell": 1}, "on_each_pair's_order": {"agree": 1, "disagree": 0}}, "HSE06-D3(BJ) against r²SCAN+rVV10": {"on_each_member's_sign": {"agree": 1, "disagree": 0, "too_close_to_tell": 1}, "on_each_pair's_order": {"agree": 1, "disagree": 0}, "mean_difference": 0.085, "mean_absolute_difference_as_percent_of_the_mean_size": 33.3, "mean_absolute_difference_in_changes_between_members_as_percent_of_their_mean_size": 9.8}, "rev-vdW-DF2 against r²SCAN+rVV10": {"on_each_member's_sign": {"agree": 2, "disagree": 0}, "on_each_pair's_order": {"agree": 1, "disagree": 0}, "mean_difference": -0.025, "mean_absolute_difference_as_percent_of_the_mean_size": 9.8, "mean_absolute_difference_in_changes_between_members_as_percent_of_their_mean_size": 2.0}, "RPBE against r²SCAN+rVV10": {"on_each_member's_sign": {"agree": 1, "disagree": 0, "too_close_to_tell": 1}, "on_each_pair's_order": {"agree": 1, "disagree": 0}, "mean_difference": 0.095, "mean_absolute_difference_as_percent_of_the_mean_size": 37.3, "mean_absolute_difference_in_changes_between_members_as_percent_of_their_mean_size": 2.0}}}]}